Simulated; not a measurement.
{"formula": "CdH2SCl2", "space_group": "Cmc2_1", "property": "Bader charges", "method": {"name": "r²SCAN+rVV10, with Bader's analysis of the density", "program": "our DFT code", "known_error": "In our tests on over 100 crystals, our DFT code's and VASP's mean charges of an element differed by 0.01 e in the median, and by about 0.3 e at most, in perchlorates, where our DFT code's match a calculation with all the electrons."}, "notes": ["A Bader charge is not an oxidation state: in a salt it's usually smaller, and in an alloy it also counts how the atoms share the space.", "Our own script averages the atoms' charges, and gives any maximum of the density on a bond between two like atoms of a non-metal or metalloid to those atoms.", "The remaining notes are on the crystal's structure and ground state.", "The gap in r²SCAN+rVV10 is typically 20 to 30% too narrow, by our tests."], "structure": {"cell": {"a": 10.149, "b": 7.055, "c": 6.347}, "sites": [["Cd", "4a", 0, 0.1132, 0], ["H", "8b", 0.097, 0.3174, 0.3965], ["S", "4a", 0, 0.389, 0.273], ["Cl", "8b", 0.167, 0.1139, 0.6962]], "relaxed_in": "r²SCAN+rVV10", "starting_structure": "a calculated one from the Alexandria database"}, "values": {"mean_charges_e": {"Cd": 1.14, "H": 0.1, "S": -0.06, "Cl": -0.64}, "mean_basin_volumes_Å3": {"Cd": 17.6, "H": 5.2, "S": 25.4, "Cl": 30.1}}, "ground_state": {"method": "r²SCAN+rVV10", "program": "our DFT code", "energy_above_hull_meV_per_atom": 38, "magnetic_order": "none"}, "run_times": {"this_property": ["Our DFT code, r²SCAN+rVV10 single point with Bader charges (12 atoms, 180 k-points): 34 s on 4 vCPUs (Intel Xeon)."]}}